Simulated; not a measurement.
{"formula": "PtCrO2", "space_group": "R-3m", "property": "band gap", "method": {"name": "HSE06, without phonons or spin–orbit coupling", "program": "dft", "known_error": "In our tests HSE06 left no gap in two magnets that are measured to have one of about 1 eV or more."}, "notes": ["The calculation keeps the crystal's symmetry, so it could miss a gap that needs orbitals or charges to order, or atoms to pair.", "The remaining notes are on the crystal's structure and ground state.", "A non-collinear magnetic order, of which none was calculated, may be lower.", "r²SCAN+U can choose the wrong magnetic order, or give one to a crystal that really has none."], "caution": "The crystal's structure or ground state is in some doubt; see the notes after the results.", "values": {"band_gap_eV": 0.0, "sizes_of_the_largest_moments_within_atomic_spheres_μB": {"Cr": 2.43}}, "structure": {"cell": {"a": 2.911, "c": 18.249}, "sites": [["Pt", "3a", 0, 0, 0], ["Cr", "3b", 0, 0, 0.5], ["O", "6c", 0, 0, 0.1103]], "relaxed_in": "r²SCAN+U (U = 1 eV on Cr)", "starting_structure": "a calculated one from the Materials Project"}, "ground_state": {"method": "r²SCAN+U", "program": "dft", "energy_above_hull_meV_per_atom": 0, "band_gap_eV": 0.0, "band_gap_with_spin_orbit_eV": 0.0, "magnetic_order": "antiferromagnetic"}, "notes_on_the_results": {"notes": ["The remaining notes are on the crystal's structure and ground state.", "In its magnetic order, a distortion strains the crystal by up to 0.4% and shifts atoms by up to 0.02 Å, which is averaged out in the structure that is given.", "The crystal comes out as a metal with its U, which suits insulators: a U favours moments, and an order of charges or orbitals that would open a gap can be missed."]}, "run_times": {"this_property": ["HSE06 single point with band energies, 2 runs (16 atoms, 90 k-points, bands at 11 k-points, spin-polarised): 66 s to 2.5 min each on 16 vCPUs (Intel Xeon).", "PBEsol+U single point, 6 runs (16 atoms, 20 k-points, spin-polarised): 7 to 10 s each on 4 vCPUs (Intel Xeon), summing to 51 s.", "PBEsol+U search for the lowest filling of the orbitals (16 atoms, 20 k-points, spin-polarised, light settings): 8 s on 4 vCPUs (Intel Xeon).", "Together these used 61 vCPU-minutes."]}}